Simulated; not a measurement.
{"formula": "BaLu2O4", "space_group": "Pnma", "property": "point defect", "of": {"defect": "K on Ba's site"}, "method": {"name": "r²SCAN supercell at one k-point, searched from several starting structures in PBEsol, corrected for its size, and set against HSE06's band edges", "program": "VASP 6.6.1, with our DFT code for the band edges and the permittivity, and pydefect 0.10.1 for the correction", "known_error": "Twenty-four acceptors' levels were 0.26 eV from measured ones on average, and mostly too deep; formation energies were 0.5 eV off for Schottky and Frenkel pairs, nearly all in halides, and a like calculation of neutral oxygen vacancies was 0.8 eV off."}, "notes": ["Charges from +1 to −1 were calculated, in a supercell of 84 atoms whose images lie 10.1 Å apart. There, at one mean-value k-point, away from Γ, VASP relaxed 26 defect structures with PBEsol, and then, with r²SCAN, the best at each charge that the defect held. A relaxation stops, often at its first step in the second functional, once it is predicted to gain under 4 meV more in the first or 8 meV in the second, and that gain is counted. One that runs out of steps may have up to 50 meV left. The size correction (after Kumagai and Oba) uses a static permittivity of 16.3 to 18.8 by axis.", "This K has no valence electron left to give once the defect's charge is −1, so at +1 the further holes are on the host's atoms. Only the nearest neighbours are listed, so longer bonds may be left out.", "The remaining notes are on the crystal's structure and ground state.", "The gap in r²SCAN is typically 20 to 30% too narrow, by our tests."], "caution": "Some of these results are doubtful; see the notes after them.", "structure": {"cell": {"a": 10.299, "b": 3.379, "c": 11.93}, "sites": [["Ba", "4c", 0.2463, 0.25, 0.1499], ["Lu", "4c", 0.0724, 0.25, 0.3897], ["Lu", "4c", 0.0782, 0.25, 0.8921], ["O", "4c", 0.07, 0.25, 0.5738], ["O", "4c", 0.2908, 0.25, 0.8461], ["O", "4c", 0.3866, 0.25, 0.5179], ["O", "4c", 0.4804, 0.25, 0.2825]], "relaxed_in": "r²SCAN", "starting_structure": "a calculated one from the Materials Project"}, "values": {"stable_charges": null, "transition_levels": null, "formation_energy_with_fermi_level_at_valence_band_top_eV": null, "formation_energy_with_fermi_level_in_mid_gap_eV": null}, "ground_state": {"method": "r²SCAN", "program": "our DFT code", "energy_above_hull_meV_per_atom": 0, "magnetic_order": "none"}, "notes_on_the_results": {"notes": ["The band edges are HSE06's, by our DFT code, 4.7 eV apart. Aligned by the mean electrostatic potential, HSE06's valence-band top lies 0.92 eV below r²SCAN's, and its conduction-band bottom 0.28 eV above r²SCAN's, whose gap is 3.50 eV with the supercell's settings. Unless it is said below, a deep level stays put while those edges move, so its depth changes by that edge's shift.", "The defect's levels aren't settled, since r²SCAN puts Lu's 4f levels so high that they make much of the valence-band top, and would take a hole that belongs elsewhere.", "What follows is what came out all the same, and none of it is settled. As the Fermi level rises through the gap, the defect's charge goes from +1 to 0, then −1. (+1/0) isn't settled: it comes out 0.00 eV above the valence-band top and 4.69 eV below the conduction-band bottom, but would move towards the trapped hole's level by as much as that one is too deep. The crossing (+1/−1) doesn't depend on that, and lies 0.24 eV above the valence-band top. (0/−1) lies 0.48 eV above the valence-band top and 4.21 eV below the conduction-band bottom: its hole traps itself on a pair of O that were 2.81 Å apart. That comes from the closed shell's own orbital, counted from the band edge, which avoids the self-interaction that spreads such a carrier. This level moves with that edge, so HSE06's shift is no part of its depth.", "At a charge of −1, it has 8 O at 2.74 to 2.96 Å, 2 Lu at 3.30 to 3.33 Å and 2 Ba at 3.31 Å, where Ba had 8 O at 2.68 to 2.91 Å, 2 Ba at 3.38 Å and 2 Lu at 3.38 Å. At a charge of +1, it has 8 O at 2.48 to 2.92 Å, where Ba had 8 O at 2.68 to 2.91 Å, and one O atom has moved 1.4 Å off its site, and two O have formed a bond of 1.52 Å. At a charge of 0 the defect has the trapped hole. It is shared by two O, which close from 2.81 to 2.54 Å and hold 43% and 28% of its orbital.", "Formation energy, not settled: −0.56 eV with the Fermi level in mid-gap (1.31 eV at the valence-band top and −2.91 eV at the conduction-band bottom), under the conditions of growth that favour the defect most, with chemical potentials, counted from the elements at 0 K, of −1.86 eV for K and −4.63 eV for Ba, in equilibrium with O₂ gas at 1000 K and 1 bar, solid Lu₂O₃ from the Materials Project and solid KLuO₂ from the Materials Project. Where the energy is below zero, the defect would form until it had moved the Fermi level.", "At a charge of 0 the defect can capture an electron from the conduction-band bottom, which frees 4.21 eV. Its luminescence isn't settled, since its levels aren't, so these numbers are only for information. The atoms then move, by 3.0 amu^½ Å in mass-weighted distance, and give 0.96 eV to phonons, so the emission peaks at 3.25 eV. Of that relaxation, 0.30 eV is the correction for the cell's size, mostly for the ions' polarisation beyond it. The motion and its forces are only those within the cell. By the forces that set off that motion, the phonons' mean energy is 48 meV, and so the Huang–Rhys factor is 20. That makes the band 0.51 eV wide at half its height in the cold, and 0.59 eV at 300 K. The two states' parabolas cross 2.8 eV up, which is the classical barrier to capture without light. Any error in HSE06's gap passes into these energies.", "The remaining notes are on the crystal's structure and ground state.", "Learned potentials relaxed some other structures of this formula and put them higher, and DFT didn't calculate them, so one may still be lower."]}, "run_times": {"this_property": ["Our DFT code, r²SCAN single point (28 atoms, 24 k-points): 40 s on 4 vCPUs (Intel Xeon Platinum 8259CL).", "Our DFT code, HSE06 single point with band energies (28 atoms, 12 k-points, bands at 3 k-points): 2.3 min on 16 vCPUs (AMD EPYC).", "Our DFT code, r²SCAN single point with band energies (28 atoms, 48 k-points, bands at 4 k-points): 24 s on 4 vCPUs (AMD EPYC 9R45).", "Our DFT code, r²SCAN DFPT Γ-point phonons, permittivity and Born charges with their ground state (28 atoms, 24 k-points, further k-points of its own for the field's response): 7 s on one H100 GPU.", "pydefect, finite-size charge corrections, 35 runs: 2 to 7 s each on 4 vCPUs, summing to 1.8 min.", "Its runs, timed or not, include those on the perfect crystal, and any on an element, but not those behind its hull of competing phases."]}}